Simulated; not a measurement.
{"formula": "KLaSiS4", "space_group": "P2_1", "property": "band gap under pressure", "method": {"name": "r²SCAN+rVV10, from cells of slightly less and more volume with the shape and atoms relaxed, at 0 K", "program": "dft", "known_error": "In our tests of r²SCAN on nine mostly stiff crystals without moments, the gap's dE/d ln V was on average 1.0 eV from the measured one and its dE/dP 7 meV per GPa, though a soft crystal's error per GPa can be many times that."}, "notes": ["The remaining notes are on the crystal's structure and ground state.", "The gap in r²SCAN+rVV10 is typically 20 to 30% too narrow, by our tests."], "structure": {"cell": {"a": 6.567, "b": 6.609, "c": 8.597, "beta": 107.56}, "sites": [["K", "2a", 0.2222, 0, 0.4324], ["La", "2a", 0.2679, 0.0113, 0.9477], ["Si", "2a", 0.2886, 0.4918, 0.1903], ["S", "2a", 0.0935, 0.4913, 0.3436], ["S", "2a", 0.108, 0.4686, 0.9383], ["S", "2a", 0.4869, 0.7519, 0.2264], ["S", "2a", 0.4892, 0.7495, 0.7643]], "relaxed_in": "r²SCAN+rVV10", "starting_structure": "a calculated one from the Materials Project"}, "values": {"gap_slope_with_pressure_meV_per_GPa": -133, "gap_slope_with_log_volume_eV": 3.23, "least_direct_gap_slope_with_log_volume_eV": 3.31, "hydrostatic_bulk_modulus_GPa": 24.3}, "ground_state": {"method": "r²SCAN+rVV10", "program": "dft", "energy_above_hull_meV_per_atom": 0, "band_gap_eV": 3.05, "magnetic_order": "none"}, "notes_on_the_results": {"notes": ["With 2% less and more volume (steps of 0.02 in ln V), and the shape and atoms relaxed, the pressure changes by +0.51 and −0.46 GPa, which is a bulk modulus of 24.3 GPa. Each 1% of volume changes a by 0.24%, b by 0.34% and c by 0.36%, and the angles too.", "The r²SCAN+rVV10 gap changes by −67 meV when squeezed and by +63 meV when stretched, so dE/d ln V is 3.23 eV and dE/dP is −132.9 meV per GPa.", "The least direct gap changes by −69 meV when squeezed and by +63 meV when stretched, so its dE/d ln V is 3.31 eV and its dE/dP is −136.0 meV per GPa."]}, "run_times": {"this_property": ["r²SCAN+rVV10 relaxation in a fixed cell, 7 runs (14 atoms, 120 k-points): from 20 s (4 steps) to 36 s (6 steps) on 16 vCPUs (AMD EPYC), summing to 3.3 min.", "r²SCAN+rVV10 single point with band energies, 3 runs (14 atoms, 24 k-points, bands at 51 k-points): 11 to 13 s each on 16 vCPUs (AMD EPYC), summing to 35 s.", "Together these used 62 vCPU-minutes."]}}